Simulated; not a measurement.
{"material": "amorphous Ta₃₆Zr₂₈Y₂₀Sc₁₆ oxide", "nominal_atomic_percent": {"O": 66.67, "Sc": 5.33, "Ta": 12.0, "Y": 6.67, "Zr": 9.33}, "how_its_cells_were_made": "The learned potential PET-MAD-S 1.6 cooled 6 melts of about 100 atoms (starting temperature 4200 to 4500 K) at 92 to 99 K/ps, with its pressure corrected to DFT's, to 45% of their starting temperature, and then to 300 K in a few ps. VASP, in r²SCAN+rVV10 without spin, then relaxed each glass's atoms and volume at 0 K. Springs kept the hot anions from pairing. So fast a quench leaves more disorder than a real glass has, and the composition may really crystallise or unmix.", "cell": "Number 6 of 6. One cell's values scatter about the glass's.", "atoms_in_the_cell": {"O": 68, "Sc": 5, "Ta": 12, "Y": 7, "Zr": 10}, "structure": {"method": "A learned potential's quench, last relaxed in r²SCAN+rVV10 by our DFT code.", "cubic_cell_side_angstrom": 10.884, "positions_angstrom": {"O": [[10.13, 10.55, 3.33], [5.45, 1.72, 10.33], [4.62, 8.6, 1.56], [1.82, 2.35, 2.05], [2.02, 1.32, 6.81], [4.81, 6.7, 7.31], [10.16, 5.55, 2.31], [9.33, 9.12, 0.46], [9.52, 2.64, 6.33], [5.03, 5.59, 1.93], [7.15, 2.21, 4.4], [9.49, 8.19, 2.97], [9.25, 3.5, 3.78], [1.68, 10.18, 4.28], [7.58, 5.19, 4.61], [5.83, 2.29, 2.04], [7.9, 5.54, 10.2], [0.5, 9.82, 8.95], [5.43, 4.62, 9.31], [3.54, 3.54, 0.41], [6.57, 10.64, 1.17], [8.08, 0.76, 9.99], [7.64, 10.37, 4.11], [10.03, 6.51, 10.74], [0.37, 1.78, 3.84], [10.3, 3.3, 1.35], [2.88, 4.73, 8.76], [2.3, 9.81, 7.18], [7.18, 1.31, 7.31], [2.98, 10.85, 1.99], [10.76, 1.43, 8.91], [1.31, 7.43, 3.67], [8.69, 9.4, 8.76], [2.17, 7.34, 8.76], [0.3, 0.68, 0.7], [7.92, 3.21, 8.85], [7.66, 5.88, 1.88], [9.1, 4.91, 7.52], [5.14, 0.02, 6.11], [5.29, 4.07, 4.21], [7.57, 6.91, 8.13], [6.85, 7.54, 5.34], [3.07, 4.74, 5.93], [2.95, 10.66, 9.72], [1.52, 7.21, 6.17], [9.48, 6.89, 5.31], [1.37, 5.13, 0.21], [2.44, 7.35, 1.42], [10.11, 3.98, 9.93], [5.65, 10.11, 9.11], [3.91, 6.76, 4.38], [3.69, 1.82, 4.69], [8.53, 1.05, 1.94], [0.97, 9.36, 2.07], [10.43, 9.22, 6.28], [6.36, 4.46, 6.8], [4.44, 6.73, 10.54], [0.47, 4.8, 4.87], [10.31, 7.4, 8.21], [0.55, 3.87, 7.75], [2.35, 4.79, 3.05], [4.34, 2.68, 7.71], [6.81, 7.95, 10.81], [6.82, 8.22, 2.75], [2.43, 2.22, 9.22], [4.21, 9.47, 4.27], [7.79, 3.44, 1.04], [7.35, 9.59, 6.72]], "Sc": [[3.12, 5.56, 1.08], [5.52, 5.78, 5.46], [9.92, 10.66, 10.17], [2.43, 3.29, 7.18], [8.13, 6.88, 3.63]], "Ta": [[7.23, 4.92, 8.44], [9.18, 4.81, 0.77], [7.18, 10.7, 8.36], [7.13, 1.57, 0.77], [1.05, 0.46, 2.44], [0.97, 8.41, 7.5], [1.75, 0.4, 8.52], [5.87, 7.16, 1.35], [3.86, 6.34, 8.81], [9.75, 2.97, 8.19], [4.33, 3.04, 9.6], [2.29, 5.94, 4.73]], "Y": [[0.56, 5.62, 9.12], [9.12, 1.34, 4.48], [3.88, 2.93, 2.82], [0.29, 7.37, 1.49], [5.67, 2.33, 5.97], [1.13, 2.86, 0.01], [4.6, 10.33, 0.16]], "Zr": [[9.43, 4.7, 5.49], [2.91, 8.83, 2.76], [7.06, 3.75, 3.17], [8.29, 9.84, 2.23], [6.12, 9.45, 4.99], [0.02, 8.87, 4.3], [3.22, 0.07, 5.48], [0.39, 3.69, 3.06], [8.54, 7.63, 9.93], [8.61, 8.01, 6.8]]}}, "density": {"method": "The volume that VASP's r²SCAN+rVV10 gave after the learned potential's quench.", "known_error": "It was 4% from the measured density (root mean square) in 45 oxide glasses and dense films.", "g_per_cm3": 6.46}, "thermal_conductivity": {"method": "Calculated by the harmonic theory of Allen and Feldman, in r²SCAN+rVV10 without spin, by our plane-wave PAW DFT code. That relaxed the cell's atoms again at its volume, to 0.003 eV/Å, and found its force constants by perturbation theory, at 500 eV and Γ. They were interpolated to 4×4×4 wavevectors, with the long-ranged forces of the Born charges. A mode's diffusivity sums its couplings to the others by the heat flux, and we gave that sum's delta function a Gaussian's standard deviation of 1.1 meV, which is four spacings of the lower half of the modes. The modes have Bose–Einstein statistics, and the structure is frozen at every temperature. Anharmonicity, the long free paths of sound waves, any electrons' heat and a film's interfaces are left out.", "known_error": "It usually reads low, and it failed its check on films. For about 55 bulk oxide glasses at room temperature, it gave a median 0.8 of the measured value, and 0.65 to 1.1 for eight in ten. About a quarter of those were measured as diffusivities, which we multiplied by our own heat capacities. For 19 oxide and nitride films the median was 0.8 too, but that range was 0.5 to 1.6, and it predicted the changes between one laboratory's films no better than assuming none. In–Zn and In–Ga–Zn oxides read 0.45 to 0.75, and no oxide of Hf or Zr could be checked. Other temperatures are nearly unchecked, and the cold values can be much lower still, as Si₃N₄'s was at 100 K.", "at_300_k_w_per_m_k": 0.907, "along_x_y_and_z_at_300_k_w_per_m_k": [0.919, 0.922, 0.879], "by_temperature_w_per_m_k": {"100 K": 0.431, "150 K": 0.611, "200 K": 0.744, "250 K": 0.839, "300 K": 0.907, "400 K": 0.991, "500 K": 1.04, "600 K": 1.07}}, "dielectric_response": {"method": "Perturbation theory in r²SCAN+rVV10 by our DFT code, on a shifted 2×2×2 mesh, with the ions' part from the harmonic modes at Γ. One soft mode can dominate that part in a cell.", "known_error": "These weren't themselves checked against measurements. In 356 oxide cells both constants were a median 2% above those of a method in VASP, whose static constant erred by about 25% against measured oxides. That one was 1.6 to 1.8 times too high for five of nine films with much La or Zr, and only 0.4 to 0.6 of the four highest measured constants, those of Nb₂O₅, SrTa₂O₆, LaLuO₃ and a bismuth borate.", "electronic_dielectric_constant": 4.46, "static_dielectric_constant": 23.1, "mean_born_charges_e": {"O": -2.49, "Sc": 3.99, "Ta": 5.93, "Y": 4.04, "Zr": 5.0}}, "run_times": ["r²SCAN+rVV10 relaxation, perturbation theory with a field and Allen–Feldman sums in our DFT code (102 atoms): 676 s on 16 vCPUs (AMD EPYC)."]}